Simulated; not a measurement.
{"material": "amorphous SiO₂/largely crystalline HfO₂ with an oxide layer of Tm, at 10.9×10¹⁴ cations/cm²", "family": "thinner and thicker dipole layers between amorphous silica and largely crystalline hafnia", "design": {"dopant": "Tm", "codopant": null, "share": 50, "cations": 12}, "added_cations_1e14_per_cm2": {"Tm": 10.88}, "method": "Learned potentials made this structure. NEP89 quenched the two films, and PET-MAD relaxed them, and then, with every mass set to 25 u, melted the middle of the stack at 5000 K, held it at 3200 K for 4.5 ps, cooled it to 1400 K in 9 ps and then to 100 K, and relaxed it. r²SCAN in our DFT code at 500 eV (PAW, Γ point, dipole correction) then relaxed it for up to 12 steps, towards 0.12 eV/Å. Atoms tagged 0 stayed where the potentials put them, and those tagged 2 moved as one body. The undoped stacks' and crystalline oxides' values were calculated beforehand in our DFT code, with the same PAW files. A threshold shift is the vacuum step of a blank, which is the same stack with a layer of HfO₂, less this stack's. The learned potential is poor for open 4f shells, so it melted Lu in place of Tm, and only the DFT relaxation tells the two apart. There Tm is trivalent, with its 4f electrons held in the core, so their levels are left out of the gap. The blank's layer has as many cations as this one. What HSE06 adds to the blank is taken from a blank with eight. No cell was tested for whether bonds still join the silica to the hafnia.", "check_against_measurements": "At this dose the method failed its check. With La, Al and Y, mean shifts from the blank were 0.37 V off, where predicting no shift gives 0.29, though the three came out in the measured order. From the stack with no layer, which wasn't the check's zero, they were 0.20 V off. The measured values were interpolated or scaled from other doses, and the other elements and quantities are unchecked at this one. No measured shift was compared for Tm.", "limits": "There is no silicon channel, gate metal or fixed charge, and the layer was put at the interface by hand. The potentials have no explicit long-range electrostatics. PET-MAD's energies favour large dipoles more than r²SCAN's do, so it probably exaggerates differences between layers. The slab's free faces can set its gap. The melt's height is fixed by an assumed volume for each oxide, which the added thickness mostly repeats.", "note": "This is one small glass. Its step scatters from glass to glass by 0.6 to 1.2 V, depending on the layer, so only the mean of many is a prediction. A state's shares are as our DFT code divides it among the atoms, and another division would give other shares.", "caution": "Some of these results are doubtful; see the notes after them.", "zero_of_the_shifts": "The blank only adds HfO₂ to HfO₂, which should shift nothing, yet its vacuum step lies 0.41 ± 0.05 V from that of the stack with no layer, for an unknown cause. So the zero of these shifts is unsure by about that much, and those from the blank were mostly more negative than the measured ones. This layer's mean shift is negative from the blank and positive from the stack with no layer, so the calculation doesn't show which way it moves a threshold.", "threshold_shift_of_all_cells_V": {"mean": -0.392, "standard_error": 0.08, "cells": 128, "mean_from_the_stack_with_no_layer": 0.018}, "r2SCAN": {"vacuum_step_hafnia_less_silica_eV": -0.105, "slab_gap_eV": 3.844, "highest_filled_state_shares": {"O": 0.94, "Si": 0.0, "Hf": 0.01, "Tm": 0.04}, "lowest_empty_state_shares": {"O": 0.67, "Si": 0.21, "Hf": 0.02, "Tm": 0.1}, "threshold_shift_V": -1.353, "largest_force_left_eV_per_angstrom": 0.086, "dopants": {"Tm": {"effective_coordination_number": 5.39, "oxygen_bond_angstrom": 2.212, "share_of_its_oxygens_on_Si": 0.36, "share_of_its_oxygens_on_Hf": 0.52}}, "Si_O_Si_bridges": 42, "oxygens_on_one_Si": 12, "O_O_bonds": 0}, "structure_from_the_learned_potentials": {"cell_angstrom": [10.5, 10.5, 30.0], "elements": "O O O O O O O O O Si O O Si Si O Si Si Si O O O O O O O Si O O O O O Si O O O O O O O O O O Si Si Si O Si O O O Si O O O Si Si O O Si Si Si O Si O Si Si O O Si O Si Si O Hf O O O O O O O Hf Hf O O O Hf Hf O Hf O O O Hf Hf O Hf O O O Hf O O O O O O Hf O O O O Hf O O Hf O Hf Hf O O O O Hf O Hf O O O O O Hf O Hf Hf O Hf Hf O Hf O Hf O O O O Tm O O Tm O Tm O O O O Tm O Tm O Tm Tm Tm O O Tm O O O Tm O Tm Tm O", "tags": "100100010010101110101101110110001101111000110010000000101110111110110000222121121221112121122211111112121211212221111122122112111222221221222122111111111111111111111111111111", "positions_angstrom": [[2.526, 2.677, 10.162], [7.977, 2.748, 6.726], [0.426, 9.484, 7.309], [1.233, 10.324, 12.906], [2.584, 2.646, 5.599], [4.185, 0.449, 6.06], [9.515, 9.741, 5.122], [1.542, 6.035, 9.595], [2.039, 4.202, 7.625], [7.746, 1.691, 7.922], [5.144, 7.47, 15.215], [6.371, 1.012, 7.465], [3.252, 1.858, 8.933], [0.568, 9.525, 5.682], [9.471, 3.81, 15.893], [5.054, 4.338, 9.107], [1.507, 6.264, 11.159], [9.56, 9.828, 8.096], [6.075, 10.026, 10.477], [1.297, 8.131, 5.185], [8.636, 6.321, 9.844], [4.471, 2.917, 8.472], [8.597, 4.931, 5.485], [6.665, 9.569, 13.087], [7.68, 2.22, 9.458], [3.123, 3.672, 11.337], [0.085, 3.268, 6.097], [4.962, 7.173, 12.424], [4.081, 8.384, 10.169], [8.351, 9.051, 7.341], [9.152, 0.88, 7.926], [5.559, 10.349, 6.718], [3.474, 2.972, 12.716], [7.477, 3.566, 11.72], [2.138, 6.81, 7.361], [3.895, 0.516, 9.57], [9.68, 8.953, 9.526], [0.644, 1.99, 17.247], [2.021, 4.841, 11.718], [9.245, 4.48, 8.069], [2.243, 1.184, 7.751], [7.773, 6.522, 7.436], [5.695, 6.827, 13.823], [7.941, 8.585, 13.075], [9.147, 3.828, 6.56], [1.614, 5.299, 5.302], [10.031, 2.321, 16.118], [8.038, 7.598, 5.099], [1.598, 0.23, 5.349], [6.657, 4.666, 8.696], [1.607, 3.85, 6.107], [4.051, 5.562, 8.619], [10.165, 6.702, 6.465], [6.602, 9.758, 5.578], [8.271, 2.368, 10.998], [1.216, 6.734, 6.026], [9.832, 2.28, 11.328], [5.339, 1.246, 12.523], [4.819, 9.679, 9.501], [2.69, 1.112, 6.182], [3.87, 8.169, 11.775], [3.858, 9.506, 12.57], [6.369, 0.184, 11.945], [8.239, 8.183, 11.54], [9.29, 7.66, 10.46], [8.066, 5.465, 8.616], [4.612, 4.213, 10.726], [7.837, 0.919, 11.785], [8.619, 6.443, 6.063], [5.19, 9.317, 7.95], [2.451, 5.576, 8.373], [8.099, 9.102, 5.729], [5.578, 3.962, 23.083], [4.109, 7.463, 24.471], [2.813, 2.216, 24.846], [1.714, 5.71, 21.179], [5.255, 9.212, 24.896], [4.231, 5.884, 20.796], [9.649, 0.427, 19.151], [8.108, 3.964, 22.893], [5.791, 2.178, 17.414], [6.695, 5.712, 23.374], [1.444, 2.216, 23.371], [4.268, 2.279, 20.973], [1.668, 9.141, 21.243], [6.947, 5.727, 21.162], [1.446, 9.214, 23.369], [2.908, 7.437, 20.846], [0.006, 2.212, 24.897], [5.665, 2.308, 19.499], [7.427, 5.693, 16.407], [2.814, 9.217, 24.843], [2.812, 5.719, 24.845], [4.108, 0.462, 24.473], [8.449, 3.952, 20.685], [6.928, 7.485, 19.128], [3.077, 3.939, 20.74], [4.542, 3.993, 19.199], [1.821, 3.834, 19.205], [7.056, 4.023, 19.108], [6.469, 7.436, 16.804], [2.859, 7.464, 22.886], [10.407, 9.492, 17.336], [5.253, 5.712, 24.896], [1.709, 2.263, 21.206], [8.063, 5.715, 24.85], [7.004, 2.203, 21.131], [8.464, 10.225, 17.546], [0.328, 3.965, 23.084], [6.963, 9.251, 21.198], [0.33, 7.465, 23.083], [0.007, 9.214, 24.896], [9.359, 7.464, 24.476], [9.462, 5.703, 20.871], [9.503, 9.189, 20.979], [5.7, 5.63, 19.498], [9.563, 2.204, 20.977], [0.462, 9.237, 19.493], [4.107, 3.962, 24.474], [8.109, 0.464, 22.892], [4.655, 0.516, 19.119], [8.065, 2.216, 24.851], [8.11, 7.463, 22.892], [0.537, 2.235, 19.422], [6.135, 9.464, 17.38], [6.696, 2.214, 23.376], [4.271, 8.896, 20.596], [4.83, 6.726, 17.915], [1.951, 7.69, 19.105], [2.858, 0.465, 22.887], [5.58, 0.464, 23.084], [9.361, 0.463, 24.475], [0.33, 0.464, 23.08], [1.444, 5.716, 23.37], [5.843, 9.327, 19.5], [5.255, 2.213, 24.901], [6.696, 9.214, 23.373], [8.443, 0.504, 20.848], [5.582, 7.463, 23.083], [9.358, 3.964, 24.478], [8.064, 9.217, 24.849], [8.422, 7.409, 20.695], [2.856, 3.964, 22.89], [0.006, 5.714, 24.899], [7.329, 7.26, 13.811], [8.205, 8.464, 16.498], [3.171, 0.841, 13.206], [1.653, 0.436, 19.205], [7.235, 0.376, 19.184], [5.858, 3.314, 13.037], [0.07, 1.514, 14.822], [8.286, 5.162, 14.495], [3.31, 0.87, 15.261], [1.422, 8.418, 15.417], [1.113, 6.184, 17.2], [7.143, 3.22, 14.702], [9.954, 0.861, 12.931], [9.72, 7.542, 19.038], [10.157, 7.434, 16.39], [3.131, 9.509, 17.248], [1.548, 0.036, 16.283], [7.384, 3.412, 16.8], [0.508, 5.613, 19.202], [9.268, 9.324, 13.607], [9.705, 3.823, 19.048], [3.115, 0.446, 20.737], [9.924, 6.647, 14.398], [8.625, 1.476, 16.623], [2.394, 7.396, 11.945], [4.659, 0.445, 16.868], [5.898, 5.261, 13.862], [2.85, 7.444, 17.082], [0.689, 8.249, 13.478], [0.057, 7.041, 11.389]]}, "structure_after_r2SCAN": {"cell_angstrom": [10.5, 10.5, 30.0], "elements": "O O O O O O O O O Si O O Si Si O Si Si Si O O O O O O O Si O O O O O Si O O O O O O O O O O Si Si Si O Si O O O Si O O O Si Si O O Si Si Si O Si O Si Si O O Si O Si Si O Hf O O O O O O O Hf Hf O O O Hf Hf O Hf O O O Hf Hf O Hf O O O Hf O O O O O O Hf O O O O Hf O O Hf O Hf Hf O O O O Hf O Hf O O O O O Hf O Hf Hf O Hf Hf O Hf O Hf O O O O Tm O O Tm O Tm O O O O Tm O Tm O Tm Tm Tm O O Tm O O O Tm O Tm Tm O", "tags": "100100010010101110101101110110001101111000110010000000101110111110110000222121121221112121122211111112121211212221111122122112111222221221222122111111111111111111111111111111", "positions_angstrom": [[2.526, 2.652, 10.163], [7.977, 2.748, 6.726], [0.426, 9.484, 7.309], [1.239, 10.291, 12.514], [2.584, 2.646, 5.599], [4.185, 0.449, 6.06], [9.515, 9.741, 5.122], [1.525, 5.979, 9.584], [2.039, 4.202, 7.625], [7.746, 1.691, 7.922], [5.131, 7.353, 15.072], [6.371, 1.012, 7.465], [3.263, 1.861, 8.93], [0.568, 9.525, 5.682], [9.592, 3.719, 15.54], [5.052, 4.339, 9.105], [1.499, 6.213, 11.147], [9.56, 9.828, 8.096], [6.119, 9.975, 10.436], [1.297, 8.131, 5.185], [8.636, 6.329, 9.835], [4.465, 2.924, 8.454], [8.597, 4.931, 5.485], [6.739, 9.612, 13.06], [7.636, 2.253, 9.428], [3.118, 3.654, 11.335], [0.085, 3.268, 6.097], [5.058, 7.155, 12.266], [4.029, 8.437, 10.168], [8.351, 9.051, 7.341], [9.152, 0.88, 7.926], [5.559, 10.349, 6.718], [3.483, 2.968, 12.713], [7.49, 3.625, 11.688], [2.138, 6.81, 7.361], [3.934, 0.535, 9.559], [9.684, 8.963, 9.513], [0.711, 1.979, 17.018], [1.98, 4.785, 11.712], [9.245, 4.48, 8.069], [2.243, 1.184, 7.751], [7.773, 6.522, 7.436], [5.748, 6.794, 13.684], [8.004, 8.601, 13.065], [9.147, 3.828, 6.56], [1.614, 5.299, 5.302], [10.163, 2.244, 15.823], [8.038, 7.598, 5.099], [1.598, 0.23, 5.349], [6.657, 4.666, 8.696], [1.607, 3.85, 6.107], [4.051, 5.562, 8.619], [10.165, 6.702, 6.465], [6.602, 9.758, 5.578], [8.26, 2.433, 10.945], [1.216, 6.734, 6.026], [9.827, 2.36, 11.202], [5.287, 1.187, 12.385], [4.826, 9.682, 9.498], [2.69, 1.112, 6.182], [3.883, 8.139, 11.767], [3.824, 9.376, 12.71], [6.405, 0.177, 11.884], [8.261, 8.202, 11.517], [9.302, 7.665, 10.445], [8.066, 5.465, 8.616], [4.592, 4.206, 10.713], [7.834, 0.977, 11.719], [8.619, 6.443, 6.063], [5.19, 9.317, 7.95], [2.451, 5.576, 8.373], [8.099, 9.102, 5.729], [5.567, 3.874, 22.805], [4.097, 7.375, 24.192], [2.801, 2.128, 24.568], [1.702, 5.63, 20.895], [5.244, 9.124, 24.618], [4.214, 5.784, 20.546], [9.694, 0.36, 18.918], [8.096, 3.876, 22.615], [5.971, 2.096, 17.196], [6.683, 5.624, 23.096], [1.432, 2.127, 23.093], [4.266, 2.19, 20.709], [1.669, 9.071, 20.958], [6.947, 5.665, 20.905], [1.434, 9.126, 23.09], [2.905, 7.348, 20.57], [-0.005, 2.124, 24.619], [5.683, 2.24, 19.252], [7.603, 5.635, 16.203], [2.802, 9.129, 24.565], [2.8, 5.63, 24.566], [4.097, 0.374, 24.195], [8.448, 3.864, 20.43], [6.966, 7.391, 18.854], [3.075, 3.845, 20.471], [4.534, 3.905, 18.936], [1.808, 3.739, 18.95], [7.047, 3.972, 18.877], [6.576, 7.336, 16.602], [2.847, 7.376, 22.608], [10.421, 9.402, 17.122], [5.242, 5.624, 24.618], [1.704, 2.127, 20.906], [8.051, 5.627, 24.572], [7.011, 2.116, 20.862], [8.501, 10.163, 17.287], [0.317, 3.877, 22.806], [6.955, 9.163, 20.928], [0.318, 7.377, 22.805], [-0.005, 9.126, 24.618], [9.348, 7.376, 24.198], [9.466, 5.596, 20.586], [9.497, 9.089, 20.714], [5.683, 5.546, 19.26], [9.566, 2.142, 20.722], [0.454, 9.113, 19.242], [4.096, 3.874, 24.196], [8.097, 0.376, 22.613], [4.714, 0.444, 18.847], [8.053, 2.128, 24.573], [8.098, 7.375, 22.614], [0.527, 2.143, 19.156], [6.251, 9.374, 17.126], [6.684, 2.126, 23.098], [4.274, 8.791, 20.292], [4.892, 6.639, 17.688], [1.959, 7.606, 18.821], [2.846, 0.376, 22.609], [5.569, 0.376, 22.806], [9.349, 0.375, 24.196], [0.318, 0.376, 22.802], [1.432, 5.628, 23.092], [5.864, 9.231, 19.228], [5.243, 2.125, 24.622], [6.685, 9.126, 23.095], [8.46, 0.42, 20.59], [5.571, 7.375, 22.805], [9.347, 3.875, 24.199], [8.052, 9.128, 24.571], [8.425, 7.307, 20.435], [2.844, 3.876, 22.611], [-0.006, 5.626, 24.62], [7.36, 7.275, 13.762], [8.266, 8.402, 16.241], [3.11, 0.8, 13.111], [1.702, 0.31, 18.796], [7.285, 0.265, 18.927], [5.847, 3.251, 13.01], [0.292, 1.444, 14.571], [8.358, 5.094, 14.234], [3.311, 0.847, 15.154], [1.495, 8.405, 15.284], [1.181, 6.074, 16.933], [7.158, 3.179, 14.608], [10.0, 0.842, 12.734], [9.737, 7.439, 18.769], [10.208, 7.352, 16.186], [3.366, 9.37, 17.041], [1.684, -0.014, 16.389], [7.6, 3.374, 16.696], [0.525, 5.51, 18.92], [9.335, 9.356, 13.552], [9.649, 3.694, 18.709], [3.126, 0.342, 20.43], [9.98, 6.646, 14.144], [8.766, 1.383, 16.321], [2.44, 7.307, 11.906], [4.821, 0.379, 16.599], [6.003, 5.239, 13.659], [2.946, 7.333, 16.79], [0.791, 8.285, 13.346], [0.088, 7.054, 11.324]]}, "notes_on_the_results": {"known_limit": "Where our DFT code holds a lanthanide's 4f shell in the core, it uses pslibrary's PAW files with an added f projector. That projector was set by agreement with VASP, so a repeat in VASP isn't wholly independent. "}, "run_times": ["melt and quench of 2 cells with the learned potential PET-MAD, 64 runs (174 atoms): 3,238 to 5,021 s each on 4 vCPUs (AMD EPYC).", "r²SCAN relaxation in our DFT code, 128 runs (174 atoms): 156 to 1,093 s each on 16 vCPUs (AMD EPYC, Intel Xeon).", "HSE06 single point in our DFT code, 4 runs (174 atoms): 609 to 1,750 s each on 16 vCPUs (AMD EPYC, Intel Xeon)."]}